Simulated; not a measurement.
{"formula": "Nb2MoTe4Se2", "space_group": "R3m", "property": "relaxed structure and formation energy", "method": {"name": "r²SCAN+rVV10", "program": "dft", "known_error": "On layered crystals in our tests, it missed measured formation enthalpies by 0.08 eV per atom and volumes by 1.9% on average. Its competing phases and elements may have used any of our builds. Put on one zero, their energies agreed within 0.13 meV per atom in nine of ten, but about one magnetic run in fifty ended in another state."}, "notes": ["A learned potential took the relaxation's first steps, and DFT finished it. No distortion of lower symmetry was looked for, except any that an order of spins or orbitals brings, so the crystal may be unstable against one.", "The values with spin–orbit coupling rest on a further run, with no atom moved and the spins started along c. All the others leave it out.", "The hull is built from a list of measured and predicted phases of these elements, in the same method. Most of those were relaxed by a learned potential and then loosely by DFT, which in a few left the potential's cell as it was.", "In our tests the cohesive energies of 22 transition metals missed by 0.4 eV per atom on average, and a compound carries its elements' errors in proportion.", "The states at the Fermi level are averaged over about 0.1 eV.", "A label such as Nb1 counts that element's sites, in the structure's order.", "The formation energy is relative to bcc Nb, bcc Mo, trigonal Te and trigonal Se.", "Our list of phases has no other structure of this formula, so none was compared.", "r²SCAN+rVV10 can give a metal moments that are too large, or that the real one lacks, and can choose the wrong order."], "caution": "Some of these results are doubtful; see the notes after them.", "values": {"formation_energy_eV_per_atom": -0.542, "energy_above_hull_meV_per_atom": 85, "cohesive_energy_eV_per_atom": 4.43, "band_gap_eV": 0.0, "states_at_fermi_level_per_eV_per_atom": 0.31, "unenhanced_sommerfeld_coefficient_mJ_per_K2_per_mol_of_atoms": 0.73, "density_g_per_cm3": 6.99, "volume_Å3_per_atom": 25.09, "magnetic_order": "ferrimagnetic", "kind_of_order_is_decided_in_this_method": false, "net_moment_μB_per_formula_unit": 0.01, "formation_energy_with_spin_orbit_eV_per_atom": -0.539, "band_gap_with_spin_orbit_eV": 0.0, "states_at_fermi_level_with_spin_orbit_per_eV_per_atom": 0.36, "dimensions_of_bonding": 2, "is_polar": true, "nearest_neighbours_Å": {"Mo–Se": 2.59, "Nb–Te": 2.78}, "neighbours": {"Nb1 and Nb2": "6 Te at 2.78 Å and 6 Nb at 3.55 Å [NbTe₆ trigonal prism]", "Mo": "6 Se at 2.59 Å [MoSe₆ trigonal prism]", "Te1, Te2, Te3 and Te4": "3 Nb at 2.78 Å", "Se1 and Se2": "3 Mo at 2.59 Å"}, "shortest_distances_of_other_pairs_Å": {"Mo–Mo": 3.55}, "lowest_mixture_of_other_formulas": [{"formula": "Nb5Se8", "space_group": "P6_3/mmc", "share_of_atoms": 0.361, "formation_energy_eV_per_atom": -1.054, "structure_is_by_analogy": true}, {"formula": "MoTe2", "space_group": "P6_3/mmc", "share_of_atoms": 0.333, "formation_energy_eV_per_atom": -0.306, "structure_is_from": "the Materials Project"}, {"formula": "NbTe2", "space_group": "C2/m", "share_of_atoms": 0.167, "formation_energy_eV_per_atom": -0.547, "structure_is_from": "the Materials Project"}, {"formula": "NbTe4", "space_group": "P4/ncc", "share_of_atoms": 0.139, "formation_energy_eV_per_atom": -0.385, "structure_is_from": "the Materials Project"}], "energy_above_that_mixture_meV_per_atom": 85}, "structure": {"cell": {"a": 3.551, "c": 62.033}, "sites": [["Nb", "3a", 0, 0, 0], ["Nb", "3a", 0, 0, 0.4494], ["Mo", "3a", 0, 0, 0.2243], ["Te", "3a", 0, 0, 0.0857], ["Te", "3a", 0, 0, 0.1464], ["Te", "3a", 0, 0, 0.303], ["Te", "3a", 0, 0, 0.3637], ["Se", "3a", 0, 0, 0.8655], ["Se", "3a", 0, 0, 0.9165]], "relaxed_in": "r²SCAN+rVV10", "before_relaxation": {"source": "a calculated one from the Alexandria database", "space_group": "P3m1", "cell": {"a": 3.536, "c": 22.45}, "sites": [["Nb", "1a", 0, 0, 0], ["Nb", "1b", "1/3", "2/3", 0.3268], ["Mo", "1a", 0, 0, 0.6477], ["Te", "1a", 0, 0, 0.2418], ["Te", "1a", 0, 0, 0.4125], ["Te", "1b", "1/3", "2/3", 0.0849], ["Te", "1b", "1/3", "2/3", 0.9142], ["Se", "1b", "1/3", "2/3", 0.5761], ["Se", "1b", "1/3", "2/3", 0.7192]]}}, "notes_on_the_results": {"notes": ["The crystal's relaxation began in space group P3m1 with 9 atoms in the primitive cell, and didn't keep that symmetry.", "Through its 6 Te, each Nb shares edges with 6 Nb. Through its 6 Se, Mo shares edges with 6 Mo.", "The strongest bonds, judged by their lengths, form layers, and the shortest contact between those is Te–Se at 3.84 Å.", "The magnetic order is undecided, since the lowest states are too close to rank with confidence. Its opposed Nb moments are equal, as in an antiferromagnet, and it counts as ferrimagnetic only because no symmetry relates their sites."]}, "run_times": {"relaxation_and_ground_state": ["The learned potential PET-MAD, first guess at the structure, which DFT may not use (9 atoms): 10 s on 4 vCPUs (AMD EPYC).", "r²SCAN+rVV10 single point, 6 runs (9 atoms): from 14 s (200 k-points, light settings) to 43 s (200 k-points, spin-polarised, light settings) on 4 vCPUs (Intel Xeon), summing to 2.9 min.", "r²SCAN+rVV10 single point, 28 runs (spin-polarised): from 8 s (9 atoms, 288 k-points, light settings) to 3.9 min (36 atoms, 72 k-points, light settings) on 16 vCPUs, summing to 36 min.", "r²SCAN+rVV10 relaxation, 14 runs (spin-polarised): from 19 s (9 atoms, 225 k-points, 2 steps) to 16 min (36 atoms, 192 k-points, 12 steps) on 16 vCPUs, summing to 49 min.", "r²SCAN+rVV10 single point with band energies (9 atoms, 392 k-points, bands at 324 k-points, spin-polarised): 75 s on 16 vCPUs (Intel Xeon).", "r²SCAN+rVV10 single point with density of states (9 atoms, 100 k-points, 800-point k-mesh for the density of states, spin-polarised): 46 s on 16 vCPUs (Intel Xeon).", "r²SCAN+rVV10+SOC single point with density of states (9 atoms, 100 k-points, 800-point k-mesh for the density of states): 2.1 min on 16 vCPUs (Intel Xeon).", "Together these used 24 vCPU-hours."]}}